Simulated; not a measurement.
{"formula": "Cu2ZnSiS4", "space_group": "Pc", "property": "point defect", "of": {"defect": "Al on Zn's site"}, "method": {"name": "r²SCAN supercell at one k-point, searched from several starting structures in PBEsol, corrected for its size, and set against HSE06's band edges", "program": "VASP 6.6.1, with our DFT code for the band edges and the permittivity, and pydefect 0.10.1 for the correction", "known_error": "Twenty donors' levels were 0.15 eV from measured ones on average, but the seven deeper than 0.1 eV were 0.4 off and the worst 1.4; formation energies were 0.5 eV off for Schottky and Frenkel pairs, nearly all in halides, and a like calculation of neutral oxygen vacancies was 0.8 eV off."}, "notes": ["Charges from +1 to −3 were calculated, in a supercell of 64 atoms whose images lie 11.5 Å apart. There, at one mean-value k-point, away from Γ, VASP relaxed 17 defect structures with PBEsol, and then, with r²SCAN, the best at each charge that the defect held. A relaxation stops, often at its first step in the second functional, once it is predicted to gain under 4 meV more in the first or 8 meV in the second, and that gain is counted. One that runs out of steps may have up to 50 meV left. The size correction (after Kumagai and Oba) uses a static permittivity of 8.5 to 9.0 by axis.", "The remaining notes are on the crystal's structure and ground state.", "r²SCAN puts Cu's and Ag's filled d levels too high, so such a compound's gap is typically 0.6 to 1.1 eV too narrow, and can close."], "caution": "Some of these results are doubtful; see the notes after them.", "values": {"host_band_gap_eV": 3.05, "stable_charges": [1, -1], "further_charges_may_be_stable": true, "transition_levels": [{"charges": "+1/-1", "above_valence_band_eV": 2.44, "below_conduction_band_eV": 0.61}], "formation_energy_with_fermi_level_at_valence_band_top_eV": {"+1": -0.64, "-1": 4.25, "-3": 11.11}, "formation_energy_with_fermi_level_in_mid_gap_eV": 0.89, "growth_for_these_energies": {"favours_the_defect": "most", "chemical_potentials_from_elements_at_0_K_eV": {"Al": -1.86, "Zn": -1.1}, "in_equilibrium_with": ["solid Cu₄Si from our own calculations", "solid SiS₂ from the Materials Project", "solid Cu₅Si₂S₇ (structure by analogy)", "solid CuAlS₂ from the Materials Project"]}}, "structure": {"cell": {"a": 6.112, "b": 6.368, "c": 9.575, "beta": 129.64}, "sites": [["Cu", "2a", 0, 0.1542, 0], ["Cu", "2a", 0.2458, 0.329, 0.7508], ["Zn", "2a", 0.747, 0.3254, 0.2467], ["Si", "2a", 0.5033, 0.1732, 0.499], ["S", "2a", 0.1566, 0.175, 0.5034], ["S", "2a", 0.3762, 0.3297, 0.2586], ["S", "2a", 0.6209, 0.1424, 0.9947], ["S", "2a", 0.8625, 0.3263, 0.7397]], "relaxed_in": "r²SCAN", "starting_structure": "a calculated one from the Materials Project"}, "ground_state": {"method": "r²SCAN", "program": "our DFT code", "energy_above_hull_meV_per_atom": 0, "magnetic_order": "none"}, "notes_on_the_results": {"notes": ["Aligned by the mean electrostatic potential, HSE06's valence-band top lies 0.75 eV below r²SCAN's, and its conduction-band bottom 0.15 eV above r²SCAN's, whose gap is 2.15 eV with the supercell's settings. Unless it is said below, a deep level stays put while those edges move, so its depth changes by that edge's shift.", "The level (+1/−1) takes more than one electron at once, but there the charge 0 lies 0.06 eV higher with its electron self-trapped (and its self-interaction taken out), so near that a negative U isn't shown.", "At a charge of +1, it has 4 S at 2.26 to 2.29 Å, where Zn had 4 S at 2.33 Å. At a charge of −1, it has 4 S at 2.27 to 2.56 Å and 1 Si at 2.50 Å, where Zn had 4 S at 2.33 Å, and lies 0.6 Å off the site.", "At a charge of −3 it or the atoms near it can rearrange, but the best such structure that was found misses being stable by 0.75 eV where it comes nearest: it has 4 S at 2.20 to 2.66 Å and 1 Si at 2.50 Å, where Zn had 4 S at 2.33 Å, and lies 0.7 Å off the site.", "The following capture's numbers are only for information, and aren't settled, since one of its two states is never stable. At a charge of 0 the defect can capture a hole from the valence-band top, which frees 2.51 eV. The atoms then move, by 3.0 amu^½ Å in mass-weighted distance, and give 0.62 eV to phonons, so the emission peaks at 1.89 eV. Of that relaxation, 0.03 eV is the correction for the cell's size, mostly for the ions' polarisation beyond it. The motion and its forces are only those within the cell. By the forces that set off that motion, the phonons' mean energy is 33 meV, and so the Huang–Rhys factor is 18. That makes the band 0.34 eV wide at half its height in the cold, and 0.45 eV at 300 K. The two states' parabolas cross 1.4 eV up, which is the classical barrier to capture without light. Any error in HSE06's gap passes into these energies. This capture is at the level (+1/0), 2.51 eV above the valence-band top and 0.55 eV below the conduction-band bottom. That isn't among the levels above, since the state at a charge of 0 misses being stable by 0.06 eV where it comes nearest. In that state the electron traps itself. 28% of its orbital is on one Si, with 34% in all on three S nearby. The Si's 4 bonds to S, of 2.13 to 2.19 Å, lengthen by between 0.06 and 0.24 Å.", "With the Fermi level at the valence-band top, the formation energy is 1.87 eV at a charge of 0. By these runs that charge is never stable.", "With the Fermi level less than 0.64 eV above the valence-band top its energy is below zero, so it would form until it had pushed the Fermi level back.", "Only the nearest neighbours are listed, so longer bonds may be left out. HSE06 often makes so wide a gap too narrow, by a few tenths of an eV or, in the widest, by over 2 eV, so levels may lie further from one edge or both than is given, and one just inside the true gap may be missed. The edges' error also passes into the formation energies of charged states, and of those with a shallow or localised carrier."]}, "run_times": {"this_property": ["Our DFT code, r²SCAN single point (16 atoms, 36 k-points): 18 s on 4 vCPUs (Intel Xeon Platinum 8488C).", "Our DFT code, HSE06 single point with band energies (16 atoms, 36 k-points, bands at 3 k-points): 1.7 min on 16 vCPUs (AMD EPYC).", "Our DFT code, r²SCAN single point with band energies (16 atoms, 64 k-points, bands at 4 k-points): 24 s on 4 vCPUs (AMD EPYC).", "Our DFT code, r²SCAN DFPT Γ-point phonons, permittivity and Born charges with their ground state (16 atoms, 54 k-points, further k-points of its own for the field's response): 7.7 min on 4 vCPUs (Intel Xeon Platinum 8259CL).", "pydefect, finite-size charge corrections, 25 runs: 1 to 3 s each on 4 vCPUs (AMD EPYC), summing to 51 s.", "Its runs, timed or not, include those on the perfect crystal, and any on an element, but not those behind its hull of competing phases."]}}